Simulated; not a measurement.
{"formula": "HfCrGe", "space_group": "I4/mmm", "property": "electric field gradients and quadrupole couplings", "method": {"name": "r²SCAN", "program": "dft", "known_error": "In our tests on 74 crystals, none a known magnet or with a U, 83 quadrupole couplings lay typically 10% from the measured ones, but small ones can be far off, and in four salts with nearly degenerate d orbitals Fe's Mössbauer splittings were mostly 1.6 to 3 times too large."}, "notes": ["The gradients are for atoms at rest. Vzz is the tensor's principal value of largest size. A coupling is the size of eQVzz/h, for the isotope's tabulated quadrupole moment Q (Stone, IAEA, INDC(NDS)-0833, 2021).", "Spin–orbit coupling is left out, which can move the gradients at and beside Hf. In our tests it moved some heavy elements' by next to nothing, and Bi's in Bi₂Se₃ by over half.", "The gradients are those of the magnetic state, whose order, uneven filling of the orbitals or slight distortion can give a site a gradient or an asymmetry that the structure's symmetry forbids. Where it makes a site's atoms differ, the largest is given. An NQR line leaves out the hyperfine field of that order, which would split it.", "The remaining notes are on the crystal's structure and ground state.", "r²SCAN can give a metal moments that are too large, or that the real one lacks, and can choose the wrong order.", "r²SCAN's large moments on Cr made several metals' volumes over 5% too large in our tests."], "caution": "Some of these results are doubtful; see the notes after them.", "structure": {"cell": {"a": 3.763, "c": 14.236}, "sites": [["Hf", "4e", 0, 0, 0.1776], ["Cr", "4c", 0, 0.5, 0], ["Ge", "4e", 0, 0, 0.3718]], "relaxed_in": "r²SCAN", "starting_structure": "a calculated one from the Alexandria database"}, "values": {"sites": {"Hf": {"Vzz_1e21_V_per_m2": -5.5, "asymmetry": 0.0, "isotope": "177Hf", "quadrupole_coupling_size_MHz": 448, "highest_NQR_line_MHz": 96.1}, "Cr": {"Vzz_1e21_V_per_m2": -1.49, "asymmetry": 0.23, "Vzz_axis": "at right angles to c", "isotope": "53Cr", "quadrupole_coupling_size_MHz": 5.4, "highest_NQR_line_MHz": 2.72}, "Ge": {"Vzz_1e21_V_per_m2": 2.36, "asymmetry": 0.0, "isotope": "73Ge", "quadrupole_coupling_size_MHz": 11.2, "highest_NQR_line_MHz": 1.86}}}, "ground_state": {"method": "r²SCAN", "program": "dft", "energy_above_hull_meV_per_atom": 0, "magnetic_order": "antiferromagnetic"}, "notes_on_the_results": {"notes": ["By Löwdin's projections, Cr's d orbitals hold 5.00 electrons, and dxy + dx²−y² − (dxz + dyz)/2 − dz² is −0.09, with z along the axis of Vzz. These counts move charge from anions to cations, so they compare only between sites with like neighbours, and to about 0.03 electron. A positive imbalance makes Vzz more positive, but uneven p orbitals, which aren't counted, often outweigh it.", "At Hf and Ge, a coarser mesh of k-points may change the gradient by up to a quarter, or by 0.04 × 10²¹ V/m² where it is small."]}, "run_times": {"this_property": ["r²SCAN single point with electric field gradients, 2 runs (6 atoms, spin-polarised): 73 s (1,728 k-points) and 2.2 min (3,888 k-points) on 16 vCPUs (Intel Xeon).", "r²SCAN single point (6 atoms, 1,125 k-points, spin-polarised): 40 s on 16 vCPUs (Intel Xeon).", "Together these used 66 vCPU-minutes."]}}